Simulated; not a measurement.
{"material": "amorphous Ga₀.₉In₀.₁O₁.₅ on Si", "family": "amorphous insulators on silicon, germanium and other cubic channels", "design": {"channel": "Si", "host": "Ga", "guest": "In", "share": 0.1, "nitrogen": 0}, "what": "one periodic stack of amorphous Ga₀.₉In₀.₁O₁.₅ and Si(001), with two interfaces", "formula": "Ga49In5O97Si88", "method": "A stack is periodic, with two abrupt interfaces on Si(001), and has no native oxide, interlayer, hydrogen or fixed charge. The insulator has just enough extra anions to take the electrons of the faces' cut bonds. The insulator was melted and quenched between the faces by the learned potential PET-MAD, with every mass set to 25 u, under restraints that keep the channel whole, its back bonds free of anions, the anions apart and the film unpolarised. Then r²SCAN relaxed it for up to about eight steps at one k-point, with the channel's inner planes held, and lined up the two sides by the potentials at their atoms. The insulator's edges are medians over 6 cells of the glass alone, which PET-MAD quenched and r²SCAN relaxed. They are from PBE0 with 1/ε∞ of exact exchange, in one snapshot of PET-MAD's zero-point and 300 K vibrations. The channel's edges are HSE06's at r²SCAN's lattice, with the valence edge raised as spin–orbit coupling raises r²SCAN's. The code is our DFT code, but for the channel's lattice and spin–orbit shift and the glass's ε∞, which are VASP's.", "check_against_measurements": {"summary": "This method failed its check, against internal photoemission from one group on 12 channels and photoemission from seven groups on silicon. Between channels, a change in the insulator's conduction edge over the channel's valence edge was 0.68 eV off (root mean square), where 0.5 was allowed and predicting no change gives 0.70. A change of insulator was 0.69 eV off for electrons, against 0.64, and 0.87 for holes, against 0.92. Without silica, both were about twice as far off as predicting no change. Against internal photoemission, the conduction edges of insulators other than silica lay 0.5 eV too low on silicon, on average, and 0.5 eV too high on germanium. Barriers for holes were 0.7 eV too high on average, and Al₂O₃'s and HfO₂'s on silicon 0.9 to 2.3 eV too high. Nine of the alloy channels weren't compared, SiGe among them. The channel's gap, which the barrier for electrons subtracts, is unchecked, as are the density, the permittivity and the bonds.", "properties": {}}, "caveats": ["The potential feels no long-range field, and it sets where the ions near the interface end up, and so the interface's dipole. Melting eight pairs again in r²SCAN moved their mean barriers by up to 0.7 eV, and the standard errors leave that out.", "A stack has a gap if r²SCAN gives it over 0.3 eV at its one k-point. The others are averaged in, and the mean is unsound if they are the majority.", "By our own rule, a cell is partly crystallised if its cations' strongest Bragg peak is over half a perfect crystal's. Glassy ones have 0.15 to 0.4 of it, and some lie between.", "The hybrid's gaps of these glasses can miss those of real films by about 2 eV either way. Silica's is 9.9 eV against a measured 8.9 (Afanas'ev and Stesmans, 2000)."], "this_stack": {"electron_barrier_ev": null, "hole_barrier_ev": null, "r2scan_gap_at_one_k_point_ev": 0.235}, "mean_of_all_stacks": {"electron_barrier_ev": null, "hole_barrier_ev": null, "percent_with_a_gap": 10.0}, "partly_crystallised": false, "strongest_bragg_peak_of_the_cations": 0.28, "mean_atom_of_the_channel_faces": {"bonds_to_insulator_anions": 2.062, "bonds_to_insulator_cations": 0.0, "bonds_along_the_face": 0.0, "share_with_under_four_bonds": 0.0}, "largest_force_left_ev_angstrom": 0.069, "quench_ps": 15.0, "structure_from_learned_potential": {"lattice_angstrom": [[10.88, 0.0, 0.0], [0.0, 10.88, 0.0], [0.0, 0.0, 31.173]], "sites_fractional": [["Si", 0.9768, 0.9847, 0.4397], ["Si", 0.274, 0.2712, 0.4345], ["Si", 0.9947, 0.4574, 0.4604], ["Si", 0.2734, 0.7616, 0.4381], ["Si", 0.4709, 0.9789, 0.4455], ["Si", 0.7652, 0.286, 0.4391], ["Si", 0.4675, 0.486, 0.435], ["Si", 0.7762, 0.7724, 0.4336], ["Si", 0.1177, 0.3864, 0.3982], ["Si", 0.3795, 0.1225, 0.3944], ["Si", 0.1273, 0.8783, 0.397], ["Si", 0.3717, 0.6285, 0.39], ["Si", 0.6213, 0.382, 0.3939], ["Si", 0.8722, 0.1329, 0.3969], ["Si", 0.6212, 0.8813, 0.3974], ["Si", 0.878, 0.6317, 0.3892], ["Si", 0.001, 0.253, 0.3518], ["Si", 0.2496, 0.001, 0.3506], ["Si", 0.0068, 0.7546, 0.3493], ["Si", 0.2442, 0.5005, 0.3497], ["Si", 0.5031, 0.2494, 0.35], ["Si", 0.7477, 0.0048, 0.3517], ["Si", 0.5046, 0.753, 0.3499], ["Si", 0.75, 0.5029, 0.3493], ["Si", 0.125, 0.125, 0.3054], ["Si", 0.375, 0.375, 0.3054], ["Si", 0.125, 0.625, 0.3054], ["Si", 0.375, 0.875, 0.3054], ["Si", 0.625, 0.125, 0.3054], ["Si", 0.875, 0.375, 0.3054], ["Si", 0.625, 0.625, 0.3054], ["Si", 0.875, 0.875, 0.3054], ["Si", 0.0, 0.0, 0.2618], ["Si", 0.25, 0.25, 0.2618], ["Si", 0.0, 0.5, 0.2618], ["Si", 0.25, 0.75, 0.2618], ["Si", 0.5, 0.0, 0.2618], ["Si", 0.75, 0.25, 0.2618], ["Si", 0.5, 0.5, 0.2618], ["Si", 0.75, 0.75, 0.2618], ["Si", 0.125, 0.375, 0.2181], ["Si", 0.375, 0.125, 0.2181], ["Si", 0.125, 0.875, 0.2181], ["Si", 0.375, 0.625, 0.2181], ["Si", 0.625, 0.375, 0.2181], ["Si", 0.875, 0.125, 0.2181], ["Si", 0.625, 0.875, 0.2181], ["Si", 0.875, 0.625, 0.2181], ["Si", 0.0, 0.25, 0.1745], ["Si", 0.25, 0.0, 0.1745], ["Si", 0.0, 0.75, 0.1745], ["Si", 0.25, 0.5, 0.1745], ["Si", 0.5, 0.25, 0.1745], ["Si", 0.75, 0.0, 0.1745], ["Si", 0.5, 0.75, 0.1745], ["Si", 0.75, 0.5, 0.1745], ["Si", 0.125, 0.125, 0.1309], ["Si", 0.375, 0.375, 0.1309], ["Si", 0.125, 0.625, 0.1309], ["Si", 0.375, 0.875, 0.1309], ["Si", 0.625, 0.125, 0.1309], ["Si", 0.875, 0.375, 0.1309], ["Si", 0.625, 0.625, 0.1309], ["Si", 0.875, 0.875, 0.1309], ["Si", 0.9982, 0.9996, 0.0876], ["Si", 0.2506, 0.2507, 0.0857], ["Si", 0.9985, 0.4977, 0.0848], ["Si", 0.2556, 0.7488, 0.0881], ["Si", 0.4982, 0.9971, 0.0861], ["Si", 0.7511, 0.2506, 0.0864], ["Si", 0.4999, 0.498, 0.0863], ["Si", 0.7525, 0.7477, 0.0851], ["Si", 0.1247, 0.3726, 0.0401], ["Si", 0.3717, 0.1205, 0.0417], ["Si", 0.1304, 0.876, 0.0469], ["Si", 0.3754, 0.6239, 0.0426], ["Si", 0.6224, 0.37, 0.0418], ["Si", 0.8743, 0.1228, 0.0429], ["Si", 0.6236, 0.8717, 0.042], ["Si", 0.8739, 0.6203, 0.0383], ["Si", 0.0106, 0.2303, 0.9971], ["Si", 0.2195, 0.021, 0.9986], ["Si", 0.035, 0.731, 0.0033], ["Si", 0.2357, 0.5178, 0.9977], ["Si", 0.5202, 0.219, 0.9989], ["Si", 0.732, 0.0142, 0.9994], ["Si", 0.5158, 0.73, 0.9975], ["Si", 0.7184, 0.5139, 0.9952], ["O", 0.2967, 0.4743, 0.9532], ["O", 0.1066, 0.823, 0.5376], ["O", 0.9458, 0.2843, 0.9544], ["O", 0.1633, 0.9594, 0.6275], ["O", 0.4352, 0.6998, 0.8528], ["O", 0.6367, 0.5537, 0.8235], ["O", 0.3763, 0.5703, 0.578], ["O", 0.4667, 0.263, 0.9536], ["O", 0.0572, 0.5081, 0.8942], ["O", 0.8372, 0.7199, 0.5651], ["Ga", 0.0403, 0.5725, 0.6155], ["Ga", 0.7736, 0.1285, 0.7764], ["O", 0.8895, 0.6043, 0.6448], ["O", 0.2692, 0.9626, 0.9542], ["Ga", 0.2831, 0.7597, 0.8382], ["In", 0.3062, 0.0996, 0.706], ["O", 0.5883, 0.9466, 0.6888], ["O", 0.2866, 0.6962, 0.6942], ["Ga", 0.1985, 0.5575, 0.6982], ["Ga", 0.7839, 0.8754, 0.5815], ["Ga", 0.7307, 0.6132, 0.7797], ["O", 0.4644, 0.7793, 0.9518], ["O", 0.8084, 0.8601, 0.6476], ["O", 0.7745, 0.489, 0.5396], ["O", 0.9799, 0.3999, 0.6034], ["O", 0.1786, 0.7514, 0.8852], ["O", 0.0419, 0.9814, 0.8971], ["O", 0.7614, 0.9899, 0.5311], ["Ga", 0.306, 0.4075, 0.7799], ["O", 0.5122, 0.4693, 0.8901], ["O", 0.2479, 0.3295, 0.5675], ["Ga", 0.4998, 0.5421, 0.5332], ["Ga", 0.8221, 0.6327, 0.5128], ["O", 0.8012, 0.999, 0.7367], ["In", 0.7346, 0.5795, 0.6011], ["Ga", 0.1973, 0.9154, 0.9054], ["O", 0.3106, 0.9247, 0.8582], ["O", 0.2777, 0.3097, 0.8815], ["O", 0.7382, 0.6715, 0.7209], ["Ga", 0.248, 0.1, 0.6124], ["O", 0.9971, 0.6324, 0.8213], ["O", 0.075, 0.0763, 0.7318], ["O", 0.5337, 0.376, 0.5429], ["O", 0.6707, 0.7014, 0.8921], ["O", 0.5043, 0.5627, 0.477], ["O", 0.2278, 0.6706, 0.4757], ["Ga", 0.0765, 0.3657, 0.5541], ["Ga", 0.4289, 0.3588, 0.6963], ["O", 0.8447, 0.485, 0.776], ["O", 0.0078, 0.8845, 0.7993], ["Ga", 0.9403, 0.4476, 0.7278], ["O", 0.13, 0.1093, 0.8305], ["O", 0.0947, 0.7382, 0.6308], ["In", 0.39, 0.2355, 0.529], ["O", 0.378, 0.3708, 0.4533], ["Ga", 0.5209, 0.7796, 0.8979], ["O", 0.229, 0.7447, 0.7824], ["O", 0.979, 0.7946, 0.7229], ["O", 0.7843, 0.9588, 0.9546], ["O", 0.5034, 0.0434, 0.4926], ["Ga", 0.1147, 0.6683, 0.5182], ["Ga", 0.6785, 0.5281, 0.8871], ["O", 0.2874, 0.9159, 0.707], ["O", 0.039, 0.1876, 0.5537], ["O", 0.8981, 0.1672, 0.6556], ["Ga", 0.6894, 0.0689, 0.8708], ["O", 0.6183, 0.6231, 0.987], ["O", 0.4234, 0.3562, 0.6375], ["O", 0.571, 0.9344, 0.8734], ["O", 0.9286, 0.9704, 0.5863], ["O", 0.6427, 0.2003, 0.6624], ["O", 0.5896, 0.6476, 0.6438], ["O", 0.6844, 0.2565, 0.7547], ["O", 0.062, 0.5686, 0.7331], ["Ga", 0.9703, 0.9516, 0.7464], ["O", 0.1778, 0.4943, 0.6447], ["Ga", 0.068, 0.2182, 0.7845], ["Ga", 0.8702, 0.7356, 0.6808], ["Ga", 0.0631, 0.8667, 0.5905], ["O", 0.857, 0.4011, 0.4527], ["O", 0.722, 0.7086, 0.4763], ["Ga", 0.5834, 0.6144, 0.6996], ["O", 0.3694, 0.8696, 0.4554], ["O", 0.6279, 0.1182, 0.9883], ["O", 0.0145, 0.8128, 0.9612], ["Ga", 0.0384, 0.1892, 0.6873], ["Ga", 0.298, 0.4437, 0.606], ["O", 0.8381, 0.3939, 0.6855], ["Ga", 0.4987, 0.9507, 0.6379], ["O", 0.8225, 0.9629, 0.8635], ["Ga", 0.2358, 0.8228, 0.6559], ["O", 0.6926, 0.394, 0.6177], ["O", 0.44, 0.2173, 0.73], ["O", 0.8182, 0.4361, 0.8713], ["O", 0.0141, 0.0424, 0.4873], ["Ga", 0.8485, 0.3092, 0.6218], ["O", 0.792, 0.2257, 0.5699], ["O", 0.0647, 0.3754, 0.4956], ["O", 0.3961, 0.0835, 0.6431], ["O", 0.7355, 0.4588, 0.9456], ["O", 0.251, 0.198, 0.4811], ["In", 0.6277, 0.8646, 0.7484], ["Ga", 0.9304, 0.4707, 0.8287], ["Ga", 0.473, 0.6921, 0.6032], ["O", 0.4675, 0.3858, 0.7979], ["O", 0.74, 0.7786, 0.7976], ["Ga", 0.893, 0.0971, 0.5464], ["Ga", 0.1453, 0.108, 0.5163], ["Ga", 0.0351, 0.6669, 0.8804], ["O", 0.7081, 0.2397, 0.4849], ["O", 0.5044, 0.7047, 0.741], ["Ga", 0.8204, 0.3219, 0.9188], ["O", 0.9746, 0.5959, 0.4857], ["O", 0.918, 0.1394, 0.804], ["Ga", 0.603, 0.035, 0.5409], ["Ga", 0.5287, 0.2287, 0.785], ["O", 0.1314, 0.6231, 0.9885], ["O", 0.2845, 0.5169, 0.8261], ["O", 0.3077, 0.4492, 0.7234], ["O", 0.1144, 0.1244, 0.986], ["O", 0.1903, 0.1975, 0.6611], ["Ga", 0.5657, 0.2759, 0.6136], ["Ga", 0.4687, 0.5291, 0.8353], ["In", 0.7547, 0.0358, 0.6679], ["O", 0.2755, 0.0826, 0.5544], ["O", 0.0279, 0.304, 0.7328], ["O", 0.0577, 0.3632, 0.8225], ["O", 0.5883, 0.663, 0.5609], ["Ga", 0.6933, 0.3256, 0.7001], ["O", 0.2413, 0.2547, 0.7826], ["O", 0.5277, 0.1622, 0.5711], ["O", 0.7188, 0.2047, 0.8995], ["Ga", 0.273, 0.1885, 0.8384], ["O", 0.8777, 0.8754, 0.4495], ["Ga", 0.0552, 0.7168, 0.7729], ["Ga", 0.4559, 0.9776, 0.8312], ["Ga", 0.9903, 0.0104, 0.8404], ["O", 0.3901, 0.8231, 0.6243], ["Ga", 0.9143, 0.898, 0.9256], ["Ga", 0.7064, 0.336, 0.5328], ["Ga", 0.1706, 0.4313, 0.8626], ["Ga", 0.3526, 0.7931, 0.7418], ["O", 0.5724, 0.4457, 0.7084], ["O", 0.4312, 0.1452, 0.8289], ["O", 0.898, 0.7546, 0.891], ["O", 0.108, 0.5504, 0.561], ["O", 0.6162, 0.9354, 0.5936], ["O", 0.6429, 0.0929, 0.8115], ["Ga", 0.7697, 0.7983, 0.8549], ["O", 0.4559, 0.9104, 0.7776], ["Ga", 0.3971, 0.3778, 0.9214]]}, "structure_after_r2scan": {"lattice_angstrom": [[10.88, 0.0, 0.0], [0.0, 10.88, 0.0], [0.0, 0.0, 31.173]], "sites_fractional": [["Si", 0.9814, 0.9826, 0.4377], ["Si", 0.2749, 0.2706, 0.4352], ["Si", 0.9975, 0.4579, 0.4596], ["Si", 0.2739, 0.7603, 0.4373], ["Si", 0.472, 0.9774, 0.4454], ["Si", 0.771, 0.2859, 0.439], ["Si", 0.4694, 0.4876, 0.4349], ["Si", 0.7751, 0.7753, 0.4345], ["Si", 0.1197, 0.3867, 0.3975], ["Si", 0.3795, 0.1211, 0.3944], ["Si", 0.1292, 0.8763, 0.3964], ["Si", 0.3742, 0.6285, 0.3898], ["Si", 0.6212, 0.3788, 0.3952], ["Si", 0.875, 0.1328, 0.3969], ["Si", 0.6215, 0.8822, 0.3961], ["Si", 0.8654, 0.6392, 0.3859], ["Si", 0.0017, 0.2534, 0.3516], ["Si", 0.2501, 0.0, 0.3503], ["Si", 0.0085, 0.7539, 0.3493], ["Si", 0.2465, 0.5014, 0.3495], ["Si", 0.5028, 0.2491, 0.3502], ["Si", 0.75, 0.0059, 0.3514], ["Si", 0.5046, 0.753, 0.3494], ["Si", 0.7466, 0.4975, 0.3492], ["Si", 0.125, 0.125, 0.3054], ["Si", 0.375, 0.375, 0.3054], ["Si", 0.125, 0.625, 0.3054], ["Si", 0.375, 0.875, 0.3054], ["Si", 0.625, 0.125, 0.3054], ["Si", 0.875, 0.375, 0.3054], ["Si", 0.625, 0.625, 0.3054], ["Si", 0.875, 0.875, 0.3054], ["Si", 0.0, 0.0, 0.2618], ["Si", 0.25, 0.25, 0.2618], ["Si", 0.0, 0.5, 0.2618], ["Si", 0.25, 0.75, 0.2618], ["Si", 0.5, 0.0, 0.2618], ["Si", 0.75, 0.25, 0.2618], ["Si", 0.5, 0.5, 0.2618], ["Si", 0.75, 0.75, 0.2618], ["Si", 0.125, 0.375, 0.2181], ["Si", 0.375, 0.125, 0.2181], ["Si", 0.125, 0.875, 0.2181], ["Si", 0.375, 0.625, 0.2181], ["Si", 0.625, 0.375, 0.2181], ["Si", 0.875, 0.125, 0.2181], ["Si", 0.625, 0.875, 0.2181], ["Si", 0.875, 0.625, 0.2181], ["Si", 0.0, 0.25, 0.1745], ["Si", 0.25, 0.0, 0.1745], ["Si", 0.0, 0.75, 0.1745], ["Si", 0.25, 0.5, 0.1745], ["Si", 0.5, 0.25, 0.1745], ["Si", 0.75, 0.0, 0.1745], ["Si", 0.5, 0.75, 0.1745], ["Si", 0.75, 0.5, 0.1745], ["Si", 0.125, 0.125, 0.1309], ["Si", 0.375, 0.375, 0.1309], ["Si", 0.125, 0.625, 0.1309], ["Si", 0.375, 0.875, 0.1309], ["Si", 0.625, 0.125, 0.1309], ["Si", 0.875, 0.375, 0.1309], ["Si", 0.625, 0.625, 0.1309], ["Si", 0.875, 0.875, 0.1309], ["Si", 0.999, 0.9987, 0.0879], ["Si", 0.2508, 0.2501, 0.0859], ["Si", 0.9993, 0.497, 0.0848], ["Si", 0.2558, 0.7484, 0.0883], ["Si", 0.499, 0.9962, 0.0864], ["Si", 0.7518, 0.2494, 0.0866], ["Si", 0.5002, 0.4974, 0.0865], ["Si", 0.7528, 0.7468, 0.0854], ["Si", 0.1247, 0.3709, 0.0401], ["Si", 0.3718, 0.1191, 0.0422], ["Si", 0.1301, 0.8746, 0.0471], ["Si", 0.375, 0.6226, 0.0427], ["Si", 0.6217, 0.3681, 0.0422], ["Si", 0.8746, 0.1208, 0.0431], ["Si", 0.6238, 0.8701, 0.0421], ["Si", 0.8742, 0.6199, 0.0384], ["Si", 0.0123, 0.2265, 0.998], ["Si", 0.2206, 0.0187, 0.9996], ["Si", 0.036, 0.7288, 0.0038], ["Si", 0.2353, 0.5163, 0.9983], ["Si", 0.5208, 0.2162, 0.9998], ["Si", 0.7322, 0.0126, 1.0], ["Si", 0.5159, 0.7276, 0.9986], ["Si", 0.7176, 0.5132, 0.9971], ["O", 0.2938, 0.4741, 0.9527], ["O", 0.1044, 0.8207, 0.5372], ["O", 0.9487, 0.2779, 0.9544], ["O", 0.1685, 0.95, 0.6276], ["O", 0.4354, 0.6937, 0.8542], ["O", 0.6382, 0.5476, 0.8254], ["O", 0.3801, 0.5612, 0.5789], ["O", 0.4653, 0.2568, 0.9542], ["O", 0.051, 0.5024, 0.8938], ["O", 0.8388, 0.7158, 0.565], ["Ga", 0.0418, 0.567, 0.6157], ["Ga", 0.7757, 0.1226, 0.7787], ["O", 0.8922, 0.6001, 0.6448], ["O", 0.2714, 0.9603, 0.9551], ["Ga", 0.2826, 0.7513, 0.8396], ["In", 0.3066, 0.0895, 0.7094], ["O", 0.5933, 0.9383, 0.6898], ["O", 0.2855, 0.6841, 0.695], ["Ga", 0.1972, 0.546, 0.6996], ["Ga", 0.7858, 0.8695, 0.5839], ["Ga", 0.7344, 0.6058, 0.7818], ["O", 0.4621, 0.7766, 0.953], ["O", 0.809, 0.8515, 0.6481], ["O", 0.776, 0.4857, 0.5386], ["O", 0.977, 0.3976, 0.6023], ["O", 0.1783, 0.743, 0.8865], ["O", 0.0429, 0.9727, 0.8976], ["O", 0.7632, 0.9869, 0.5328], ["Ga", 0.307, 0.4034, 0.7821], ["O", 0.5126, 0.4647, 0.8921], ["O", 0.2469, 0.332, 0.5665], ["Ga", 0.5016, 0.5359, 0.5334], ["Ga", 0.8228, 0.6303, 0.5131], ["O", 0.8091, 0.9979, 0.7382], ["In", 0.738, 0.5737, 0.6018], ["Ga", 0.1971, 0.906, 0.908], ["O", 0.3096, 0.9155, 0.8604], ["O", 0.2799, 0.3063, 0.8833], ["O", 0.7417, 0.6556, 0.7222], ["Ga", 0.2524, 0.0916, 0.6149], ["O", 0.9948, 0.6283, 0.8229], ["O", 0.0851, 0.0667, 0.7319], ["O", 0.5353, 0.3696, 0.5385], ["O", 0.6692, 0.696, 0.8936], ["O", 0.5018, 0.565, 0.4772], ["O", 0.2269, 0.6698, 0.4748], ["Ga", 0.0753, 0.3642, 0.5537], ["Ga", 0.4289, 0.3479, 0.6984], ["O", 0.847, 0.4761, 0.7789], ["O", 0.0103, 0.8793, 0.7999], ["Ga", 0.9393, 0.4396, 0.7304], ["O", 0.1324, 0.1022, 0.8317], ["O", 0.1002, 0.7305, 0.6295], ["In", 0.3903, 0.2324, 0.5321], ["O", 0.3772, 0.3732, 0.4508], ["Ga", 0.5199, 0.774, 0.8994], ["O", 0.2276, 0.7364, 0.7838], ["O", 0.9807, 0.7869, 0.7236], ["O", 0.7834, 0.9587, 0.9545], ["O", 0.5083, 0.0373, 0.4924], ["Ga", 0.1144, 0.667, 0.5177], ["Ga", 0.6786, 0.523, 0.8896], ["O", 0.2925, 0.9048, 0.7066], ["O", 0.0356, 0.1861, 0.5509], ["O", 0.904, 0.1628, 0.656], ["Ga", 0.6892, 0.0633, 0.8735], ["O", 0.618, 0.6213, 0.9863], ["O", 0.4242, 0.3469, 0.6387], ["O", 0.571, 0.9278, 0.8745], ["O", 0.9316, 0.9652, 0.5878], ["O", 0.6482, 0.1965, 0.665], ["O", 0.593, 0.6385, 0.6447], ["O", 0.6871, 0.2523, 0.7577], ["O", 0.0613, 0.56, 0.7343], ["Ga", 0.9757, 0.9454, 0.7468], ["O", 0.1777, 0.4874, 0.645], ["Ga", 0.0689, 0.2157, 0.7878], ["Ga", 0.8672, 0.7269, 0.683], ["Ga", 0.0659, 0.8609, 0.5912], ["O", 0.8607, 0.4074, 0.4468], ["O", 0.7235, 0.7089, 0.4767], ["Ga", 0.5854, 0.607, 0.701], ["O", 0.37, 0.8688, 0.4543], ["O", 0.6282, 0.116, 0.9882], ["O", 0.0183, 0.8093, 0.9608], ["Ga", 0.0425, 0.1817, 0.6891], ["Ga", 0.3011, 0.4362, 0.6079], ["O", 0.8379, 0.3893, 0.6865], ["Ga", 0.5013, 0.9406, 0.64], ["O", 0.822, 0.958, 0.8645], ["Ga", 0.2389, 0.8122, 0.6568], ["O", 0.6921, 0.3874, 0.6154], ["O", 0.4433, 0.208, 0.7325], ["O", 0.8156, 0.4287, 0.8732], ["O", 0.0288, 0.0348, 0.4838], ["Ga", 0.85, 0.3061, 0.6249], ["O", 0.7931, 0.2207, 0.5727], ["O", 0.062, 0.3737, 0.4949], ["O", 0.4006, 0.0756, 0.6447], ["O", 0.737, 0.4557, 0.9477], ["O", 0.2548, 0.1991, 0.482], ["In", 0.6229, 0.8613, 0.7515], ["Ga", 0.9314, 0.4655, 0.8324], ["Ga", 0.4771, 0.6837, 0.6043], ["O", 0.4681, 0.381, 0.7997], ["O", 0.7412, 0.771, 0.7992], ["Ga", 0.8906, 0.0943, 0.5504], ["Ga", 0.147, 0.1058, 0.5163], ["Ga", 0.0327, 0.6635, 0.8824], ["O", 0.726, 0.2404, 0.4861], ["O", 0.5038, 0.6993, 0.7409], ["Ga", 0.8193, 0.3176, 0.9213], ["O", 0.9747, 0.5969, 0.4828], ["O", 0.921, 0.1334, 0.806], ["Ga", 0.6024, 0.0256, 0.5426], ["Ga", 0.5306, 0.223, 0.7879], ["O", 0.1312, 0.6211, 0.9879], ["O", 0.2843, 0.5126, 0.8282], ["O", 0.3068, 0.439, 0.7248], ["O", 0.1157, 0.121, 0.9858], ["O", 0.1938, 0.19, 0.6622], ["Ga", 0.5681, 0.2644, 0.6173], ["Ga", 0.4711, 0.5235, 0.8373], ["In", 0.7602, 0.0291, 0.671], ["O", 0.2739, 0.0824, 0.5559], ["O", 0.0248, 0.2942, 0.735], ["O", 0.0584, 0.3579, 0.825], ["O", 0.5905, 0.6556, 0.5612], ["Ga", 0.6946, 0.3202, 0.7039], ["O", 0.2419, 0.2513, 0.7854], ["O", 0.5326, 0.1585, 0.5718], ["O", 0.7182, 0.2015, 0.9008], ["Ga", 0.2735, 0.1835, 0.8411], ["O", 0.8807, 0.8746, 0.448], ["Ga", 0.0539, 0.7103, 0.7744], ["Ga", 0.4526, 0.9707, 0.8333], ["Ga", 0.9922, 0.0038, 0.8414], ["O", 0.3925, 0.8134, 0.6252], ["Ga", 0.9138, 0.8946, 0.9268], ["Ga", 0.7089, 0.3307, 0.5356], ["Ga", 0.1718, 0.4267, 0.8652], ["Ga", 0.3506, 0.7826, 0.743], ["O", 0.5712, 0.4381, 0.7086], ["O", 0.4299, 0.1378, 0.8306], ["O", 0.8958, 0.7502, 0.8926], ["O", 0.1028, 0.5486, 0.5597], ["O", 0.6133, 0.9231, 0.5931], ["O", 0.6445, 0.0901, 0.814], ["Ga", 0.7674, 0.7937, 0.8566], ["O", 0.4484, 0.9031, 0.7797], ["Ga", 0.3974, 0.3749, 0.9235]]}, "definitions": "The barrier for holes is the channel's valence edge less the insulator's, and that for electrons is the insulator's conduction edge less the channel's. By our own rule, the glass's valence edge passes over one filled level for every 20 anions, which in oxides usually puts it 0.2 to 0.7 eV under the highest, and with nitrogen can put it further. Its conduction edge passes over up to as many empty levels that are spread over fewer than ten atoms.", "notes_on_the_results": {"why_null": "Most of this design's stacks have no gap, so charge can cross their interfaces and pin the line-up. The mean barriers are left null, as are those of each stack with no gap."}, "run_times": ["r²SCAN and HSE06 on the channel's crystal in our DFT code (8 atoms): 26 s on 16 vCPUs (Intel Xeon).", "melt, quench and vibrations of the glass with PET-MAD, 6 runs (125 atoms): 2,489 to 2,679 s each on 4 vCPUs (AMD EPYC).", "r²SCAN relaxation of the glass in our DFT code, 6 runs (125 atoms): 216 to 1,384 s each on 16 vCPUs (AMD EPYC, Intel Xeon).", "levels of the glass in our DFT code, once with HSE06 and twice with dielectric-dependent PBE0, 6 runs (125 atoms): 397 to 1,315 s each on 16 vCPUs (AMD EPYC, Intel Xeon).", "melt and quench of the insulator on the channel with PET-MAD, 10 runs (239 atoms): 764 to 2,021 s each on 16 vCPUs (AMD EPYC, Intel Xeon).", "r²SCAN relaxation of the stack in our DFT code, 10 runs (239 atoms): 159 to 320 s each on 16 vCPUs (AMD EPYC, Intel Xeon)."]}